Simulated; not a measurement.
{"formula": "Ba2GeTe2Se2", "space_group": "P2_1/m", "property": "self-trapping of a carrier as a small polaron", "of": {"carrier": "electron"}, "method": {"name": "r²SCAN+rVV10 supercell at one k-point, searched from several distortions in PBEsol, with the carrier's self-interaction avoided by taking its energy from an orbital of the distorted, neutral cell and its forces from a run with a twentieth of it, and corrected for the cell's size", "program": "VASP 6.6.1, with our DFT code for the permittivities, and pydefect 0.10.1 for the correction", "known_error": "In 34 cases in oxides and halides, of which only three were free holes, it agreed with measurement on whether a carrier traps itself."}, "notes": ["Spin–orbit coupling is left out, which on Te could change the trapping energy by a tenth of an eV or more.", "The remaining notes are on the crystal's structure and ground state.", "Without spin–orbit coupling, a narrow gap in r²SCAN+rVV10 of a compound of Sb, Te, Hg or Tl can be too wide as well as too narrow.", "With spin–orbit coupling a gap in r²SCAN+rVV10 is usually too narrow, so it needn't be nearer the real one than the gap without."], "caution": "Some of these results are doubtful; see the notes after them.", "structure": {"cell": {"a": 7.429, "b": 7.211, "c": 9.296, "beta": 108.36}, "sites": [["Ba", "2e", 0.219, 0.25, 0.0546], ["Ba", "2e", 0.2292, 0.25, 0.5568], ["Ge", "2e", 0.7856, 0.25, 0.1989], ["Te", "2e", 0.6062, 0.25, 0.3955], ["Te", "2e", 0.6144, 0.25, 0.9112], ["Se", "4f", 0.0039, 0.0041, 0.7458]], "relaxed_in": "r²SCAN+rVV10", "starting_structure": "a calculated one from the Materials Project"}, "values": {"trapping_energy_eV": null}, "ground_state": {"method": "r²SCAN+rVV10", "program": "our DFT code", "energy_above_hull_meV_per_atom": 0, "magnetic_order": "none"}, "notes_on_the_results": {"notes": ["The supercell has 56 atoms, and its images lie 12.3 Å apart. In that cell, at one mean-value k-point, away from Γ, VASP relaxed one starting distortion with PBEsol, in which it never bound the electron, and then that one with r²SCAN+rVV10. In r²SCAN+rVV10, at that k-point, the undistorted cell's lowest empty orbital is 42% on Te, 34% on Ge, 16% on Se and 8% on Ba, counting only what lies within spheres about the atoms, which would miss much of it if it is s-like. The electron's level is the energy of the lowest empty orbital of the distorted, neutral cell.", "The numbers below aren't settled, and the electron may not be trapped at all, since it is spread over many atoms, and bound only by the correction for the cell's size.", "The electron may trap itself, but gains only 0.10 eV over a free one at the conduction-band bottom, which is within this method's error. Its level lies 0.75 eV below that edge, and the distortion costs 0.65 eV of that. In this small cell the electron is on the verge of spreading out, so these numbers are for the lowest-energy structure in which it stayed localised. The true polaron may be a little wider, with a slightly different energy, and its level's depth is less certain than usual.", "23% of its orbital is on one Ge, with 41% in all on two Te and 12% in all on two Se nearby. The Ge's 2 bonds to Se, of 2.36 Å, lengthen by 0.07 Å, and its 2 bonds to Te, of 2.58 Å, lengthen by 0.18 Å.", "These energies already include pydefect's correction for the cell's small size, mostly for the ions' polarisation beyond it. It lowers the electron's energy by 0.11 eV and deepens its level by 0.23 eV, but those parts depend on the supercell, and only the totals belong to the crystal. The correction uses a high-frequency permittivity of 6.1 to 6.7 by axis, and a static permittivity of 11.3 to 14.1 by axis.", "Hopping barrier: not settled, since hops are searched for in PBEsol, which doesn't hold the electron in this state."]}, "run_times": {"this_property": ["Our DFT code, r²SCAN single point (14 atoms, 24 k-points): 16 s on 4 vCPUs (AMD EPYC).", "Our DFT code, r²SCAN single point (14 atoms, 90 k-points): 15 s on 16 vCPUs (AMD EPYC).", "Our DFT code, r²SCAN single point with band energies (14 atoms, 24 k-points, bands at 75 k-points): 16 s on 16 vCPUs (AMD EPYC).", "Our DFT code, r²SCAN single point with band energies (14 atoms, 24 k-points, bands at 22 k-points): 26 s on 4 vCPUs (AMD EPYC).", "Our DFT code, r²SCAN DFPT Γ-point phonons, permittivity and Born charges with their ground state (14 atoms, 60 k-points, further k-points of its own for the field's response): 3.7 min on 16 vCPUs (AMD EPYC).", "pydefect, finite-size charge corrections, 2 runs: 3 to 4 s each on 4 vCPUs (AMD EPYC)."]}}